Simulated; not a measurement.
{"material": "amorphous SnO₂", "defect": "Ge in place of Sn", "method": "These results are calculated by density functional theory, in the hybrid HSE06 unless a key names another functional. The film is modelled by 6 periodic cells, with no surface, which were chosen from 8 for a low energy and a wide gap. First the learned potential PET-MAD-S 1.6 quenched them from the melt at about 60 K/ps, with springs to keep hot anions from pairing. r²SCAN then aged each by keeping whichever of over 100 local disturbances lowered it, and r²SCAN+rVV10 relaxed it to zero stress. Plain r²SCAN then relaxed its atoms once more. Each site is a random Sn atom of a cell. The film only relaxes about the defect, and isn't melted or annealed with it, so an impurity that was there during growth may be bonded otherwise. Our plane-wave PAW DFT code relaxed each charge at fixed volume and spin, first in r²SCAN (500 eV) from distorted starts and from the neighbouring charges' structures, and then in HSE06 (450 eV) from the best of those, at the k-point (¼, ¼, ¼), with Γ too for the band edges. Spin–orbit coupling and zero-point motion are left out. Charged cells have Kumagai and Oba's correction, and vertical levels that of Gake et al., both in our own code, with the film's dielectric constants from perturbation theory in r²SCAN, at Γ in one to three of its cells.", "known_error": "In our tests, mostly on vacancies, H and main-group guests in oxides and nitrides, a site's thermodynamic level in HSE06 moved by 0.05 eV in VASP at the same structures (root mean square), by 0.2 in a cell four times as large, and by 0.2 with 60% more starts, which moved a mean of six sites by 0.1. Most hardly moved, and a few by 1 eV or more. Those starts moved HSE06's vertical levels by 0.4 eV, and formation energies in both HSE06 and r²SCAN by 0.2, apart from two sites in Si₃N₄. Where we compared them, HSE06's gaps of such cells lay from about 1.5 eV under measured ones (SiO₂ and AlN) to about 1 over (Nb₂O₅), so whether a level near an edge is in a real film's gap isn't settled.", "check_against_measurements": "In HSE06, eleven vertical levels in amorphous oxides were 0.9 eV from measured absorption, photoemission and detrapping energies (root mean square), which misses our bar of 0.6, though an absorption also has the attraction that these leave out. The error in a change was 1.2 eV, against 2.1 for predicting none. HSE06's thermodynamic levels in two silicate glasses failed against redox potentials in melts: under 80% of pairs were in order, and changes were worse than predicting none. A melt compensates each charge and these cells don't, and the errors follow the defect's charge, by about 1 eV for each unit.", "definitions": "A level is the Fermi level at which two relaxed charges are equal in energy, whatever barrier lies between them. A vertical level keeps the atoms of its first charge, and has no attraction between electron and hole. Each method's edges are its own highest filled and lowest empty levels of the same cell with nothing added. They can be tail states, and they and the film's own traps can lie on the miscoordinated atoms that a fast quench leaves. U is the level at which a charge gains an electron less that at which it loses one. It is given only at sites where every carrier is on or beside the defect, and the spin on the Ge changes in both steps with no bond between anions made or broken, so its mean needn't be the difference of the mean levels. A carrier counts as spread if under about half of it lies in a sphere of 15 atoms' volume. So small a cell can't hold a shallow, hydrogen-like state. A state with no unpaired electron is spin-restricted. Each method has its own state of each charge, which is the lowest that it found, except that one with a spread carrier has to be 0.7 eV lower to count, and one with a carrier trapped elsewhere 0.5 eV. Charges that weren't tried can be lower, as the film itself can trap further carriers. A bond is any contact within 0.45 Å of the covalent radii's sum that no third atom bridges at over 80°. Formation energies have the Fermi level at the method's own valence edge, and exchange atoms with Ge and grey Sn. They leave out what the glass itself gained, where undoing the defect shows a gain. If the Ge held all the change, its formal valence would be the charge plus 4. An atom's spin or share is that in its Voronoi cell.", "charges_tried": ["+1", "0", "−1", "−2"], "site": "5 of 6", "place_angstrom": [1.85, 6.11, 4.68], "bonds_of_the_Sn_that_was_there_in_r2scan": "O at 2.00, O at 2.01, O at 2.01, O at 2.07, O at 2.11, O at 2.19 Å", "the_host_cells_atoms_by_number_of_bonds_in_r2scan": {"O": {"2": 4, "3": 64, "4": 2}, "Sn": {"5": 5, "6": 27, "7": 3}}, "structure_before_relaxing_made_from_the_r2scan_host": {"lattice_angstrom": [[10.999, 0.039, -0.393], [0.041, 11.011, -0.173], [-0.396, -0.174, 11.246]], "positions_angstrom": {"O1": [5.16, 1.58, 5.37], "O2": [10.56, 9.31, 7.0], "O3": [10.29, 1.19, 9.83], "O4": [6.79, 6.01, 6.12], "O5": [5.64, 6.59, 3.9], "O6": [10.06, 11.08, 2.39], "O7": [3.19, 2.37, 7.11], "O8": [4.18, -0.29, 0.01], "O9": [5.4, 4.5, 10.66], "O10": [1.7, 9.64, 9.45], "O11": [12.05, 3.11, 1.48], "O12": [3.47, 4.23, 0.75], "O13": [0.71, -0.47, 5.61], "O14": [5.01, 7.01, 1.04], "O15": [10.18, 3.04, 3.73], "O16": [3.31, -0.36, 6.26], "O17": [2.47, 1.65, 10.65], "O18": [0.28, 3.88, 10.77], "O19": [10.92, 8.22, 2.92], "O20": [6.05, 0.03, 3.62], "O21": [4.63, 1.61, 9.23], "O22": [2.58, 7.55, 3.49], "O23": [3.5, 5.84, 5.89], "O24": [7.61, 5.75, 9.21], "O25": [5.0, 4.12, 6.96], "O26": [7.13, 2.93, 7.79], "O27": [7.72, 1.89, 2.9], "O28": [1.8, 4.01, 5.3], "O29": [8.83, 4.14, 5.63], "O30": [1.65, 6.18, 11.36], "O31": [4.66, 9.42, 1.79], "O32": [8.1, 6.83, 0.45], "O33": [9.49, 3.71, 8.27], "O34": [7.95, 8.96, 8.23], "O35": [3.22, 4.44, 9.3], "O36": [4.24, 3.69, 3.84], "O37": [2.08, 5.08, 2.97], "O38": [7.77, 4.01, 1.56], "O39": [9.13, 8.02, 5.48], "O40": [1.6, 7.79, 5.93], "O41": [6.19, 11.22, 7.11], "O42": [0.93, 4.31, 7.7], "O43": [1.56, 1.57, 4.4], "O44": [6.83, 9.16, 5.61], "O45": [9.15, 0.39, 7.73], "O46": [7.7, 10.98, 0.9], "O47": [7.83, 8.57, 2.98], "O48": [0.97, 6.83, 8.59], "O49": [8.4, 6.04, 3.49], "O50": [4.33, 9.01, 4.5], "O51": [-0.01, 5.86, 5.43], "O52": [10.19, 6.53, 10.22], "O53": [1.21, 0.37, 1.1], "O54": [1.89, 8.91, 0.87], "O55": [4.59, 9.71, 8.84], "O56": [9.59, 6.15, 7.47], "O57": [-0.06, 1.91, 6.45], "O58": [7.27, 0.79, 9.9], "O59": [8.19, 2.99, 10.65], "O60": [1.47, 0.69, 8.34], "O61": [5.68, 2.21, 1.03], "O62": [6.97, 8.93, -0.85], "O63": [1.99, 10.18, 3.09], "O64": [9.65, 8.79, 0.7], "O65": [3.67, 1.5, 2.64], "O66": [10.3, 5.55, 1.67], "O67": [3.43, 7.5, 10.03], "O68": [6.59, 3.73, 4.27], "O69": [8.82, 11.02, 4.71], "O70": [10.29, 9.07, 9.7], "Sn71": [8.4, 3.98, 3.48], "Sn72": [6.51, 10.19, 8.89], "Sn73": [2.29, 9.3, 4.84], "Sn74": [5.34, 10.54, 5.31], "Sn75": [7.97, 4.87, 7.37], "Sn76": [5.09, 8.84, -0.18], "Sn77": [0.31, 9.62, 1.94], "Sn78": [-0.17, 5.15, 9.22], "Sn79": [7.42, 7.38, 4.67], "Sn80": [8.59, 1.99, 8.88], "Sn81": [2.4, 3.07, 3.42], "Sn82": [10.82, 3.91, 5.6], "Sn83": [-0.12, -0.47, 9.06], "Sn84": [3.07, -0.22, 1.71], "Sn85": [10.83, 7.4, 6.47], "Sn86": [3.59, 5.68, 10.91], "Sn87": [5.25, 4.98, 5.13], "Sn88": [5.58, 2.09, 3.35], "Sn89": [7.99, 10.62, 2.82], "Sn90": [7.33, 4.84, 11.03], "Sn91": [1.1, 7.9, 10.33], "Sn92": [2.93, 4.38, 7.31], "Sn93": [3.11, 0.05, 9.41], "Sn94": [8.58, 7.84, 10.12], "Sn95": [8.66, 9.8, 6.38], "Sn96": [4.52, 3.03, -0.44], "Sn97": [9.34, 7.26, 2.1], "Sn98": [-0.47, 0.97, 4.65], "Sn99": [4.43, 7.76, 2.85], "Sn100": [1.85, 1.08, 6.4], "Sn101": [1.06, 2.13, 0.14], "Sn102": [5.31, 2.14, 7.32], "Sn103": [7.63, 1.91, 0.76], "Sn104": [12.01, 5.13, 0.87], "Ge105": [1.85, 6.11, 4.68]}}, "gap_in_hse06_ev": 2.3, "gap_in_r2scan_ev": 1.23, "levels": [{"charges": "+1/0", "above_valence_edge_in_hse06_ev": 0.89, "below_conduction_edge_in_hse06_ev": 1.41, "above_valence_edge_in_r2scan_ev": 0.18, "notes_on_hse06": ["Here a carrier lies mainly on the film's atoms beyond the defect's first neighbours at charge +1, in a trap that the film has anyway or that the defect made."]}, {"charges": "0/−1", "above_valence_edge_in_hse06_ev": null, "below_conduction_edge_in_hse06_ev": null, "notes_on_hse06": ["Here there is no value, as a carrier is spread over the cell at charge −1."]}, {"charges": "−1/−2", "above_valence_edge_in_hse06_ev": null, "below_conduction_edge_in_hse06_ev": null, "notes_on_hse06": ["Here there is no value, as a carrier is spread over the cell at charge −1 and −2."]}], "states_in_hse06": [{"charge": "+1", "unpaired_electrons": 1, "carriers": "some trapped elsewhere in the film", "lowest_of_the_charges_tried_at_fermi_levels": "below 0.89 eV", "formation_energy_in_r2scan_ev": -0.25, "correction_included_in_hse06_ev": 0.05, "bonds_of_the_added_Ge": "O at 1.81, O at 1.81, O at 1.83, O at 1.83, O at 1.93 Å", "atoms_with_most_spin": [{"atom": "O19", "spin": 0.93, "from_the_added_atom_angstrom": 3.2, "bonds": "Sn at 2.16, Sn at 2.22 Å"}], "other_minima": [{"uncorrected_energy_over_this_in_hse06_ev": 0.22, "unpaired_electrons": 1}], "unpaired_electrons_tried_in_either_method": [1], "starts": {"HSE06": 3, "r²SCAN": 14}, "largest_force_ev_per_angstrom": 0.023, "relaxed_positions_of_atoms_that_moved_over_0.15_angstrom": {"O7": [3.26, 2.24, 7.32], "O11": [12.21, 3.17, 1.51], "O12": [3.42, 4.37, 0.77], "O23": [3.35, 5.74, 5.76], "O28": [1.91, 3.55, 5.56], "O37": [1.99, 5.04, 3.32], "O38": [7.98, 4.02, 1.52], "O43": [1.53, 1.43, 4.33], "O51": [0.36, 5.78, 5.43], "O52": [10.16, 6.69, 10.08], "O66": [10.63, 5.87, 1.67], "O70": [10.25, 9.24, 9.78], "Sn77": [0.28, 9.77, 1.78], "Sn104": [12.29, 5.16, 0.96], "Ge105": [1.97, 6.24, 4.7]}}, {"charge": "0", "unpaired_electrons": 0, "lowest_of_the_charges_tried_at_fermi_levels": "above 0.89 eV", "formation_energy_in_r2scan_ev": -0.07, "bonds_of_the_added_Ge": "O at 1.80, O at 1.82, O at 1.83, O at 1.83, O at 1.93 Å", "unpaired_electrons_tried_in_either_method": [0], "starts": {"HSE06": 2, "r²SCAN": 7}, "largest_force_ev_per_angstrom": 0.029, "relaxed_positions_of_atoms_that_moved_over_0.15_angstrom": {"O7": [3.25, 2.25, 7.31], "O11": [12.21, 3.16, 1.5], "O23": [3.33, 5.74, 5.75], "O28": [1.9, 3.56, 5.55], "O37": [1.91, 5.05, 3.31], "O43": [1.51, 1.44, 4.32], "O51": [0.34, 5.79, 5.43], "O52": [10.18, 6.64, 10.11], "O66": [10.4, 5.62, 1.55], "Sn104": [12.17, 5.15, 0.96], "Ge105": [1.95, 6.25, 4.69]}}, {"charge": "−1", "unpaired_electrons": 1, "carriers": "some spread over the cell", "bonds_of_the_added_Ge": "O at 1.80, O at 1.82, O at 1.83, O at 1.83, O at 1.93 Å", "atoms_with_most_spin": [{"atom": "Sn94", "spin": 0.05, "from_the_added_atom_angstrom": 7.0, "bonds": "O at 2.06, O at 2.07, O at 2.14, O at 2.17, O at 2.24, O at 2.26 Å"}], "unpaired_electrons_tried_in_either_method": [1], "starts": {"HSE06": 2, "r²SCAN": 9}, "largest_force_ev_per_angstrom": 0.009, "relaxed_positions_of_atoms_that_moved_over_0.15_angstrom": {"O7": [3.25, 2.26, 7.32], "O11": [12.19, 3.16, 1.51], "O23": [3.33, 5.74, 5.75], "O28": [1.9, 3.56, 5.55], "O37": [1.91, 5.06, 3.31], "O43": [1.51, 1.44, 4.32], "O51": [0.34, 5.79, 5.43], "Sn104": [12.17, 5.15, 0.97], "Ge105": [1.94, 6.26, 4.69]}}, {"charge": "−2", "unpaired_electrons": 0, "carriers": "some spread over the cell", "bonds_of_the_added_Ge": "O at 1.80, O at 1.82, O at 1.83, O at 1.83, O at 1.93 Å", "other_minima": [{"uncorrected_energy_over_this_in_hse06_ev": 0.66, "unpaired_electrons": 2}], "unpaired_electrons_tried_in_either_method": [0, 2], "starts": {"HSE06": 2, "r²SCAN": 20}, "largest_force_ev_per_angstrom": 0.026, "relaxed_positions_of_atoms_that_moved_over_0.15_angstrom": {"O7": [3.25, 2.26, 7.32], "O23": [3.33, 5.75, 5.75], "O28": [1.9, 3.56, 5.55], "O37": [1.92, 5.06, 3.32], "O43": [1.51, 1.45, 4.33], "O51": [0.34, 5.8, 5.43], "Sn104": [12.17, 5.15, 0.98], "Ge105": [1.95, 6.26, 4.69]}}]}